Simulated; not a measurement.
{"subject": "Diffusion of F in place of N, with one N vacancy, along the (11-21) twin boundary of TaN (WC type)", "series": ["Vacancies, alone or with a guest, diffusing along the (11-21) twin boundary of TaN (WC type), in which the moving element changes", "Diffusion of F in place of N, with one N vacancy, along grain boundaries of TaN (WC type), in which the boundary changes"], "method": "Plane-wave PAW r²SCAN, at a cutoff of 570 eV, with no spin–orbit coupling, zero-point energy, tunnelling or entropy. The periodic cell has 176 sites and one defect, 8.2 Å from its images. Its size is fixed, as are the atoms at its second boundary, 14.7 Å away. The perfect crystal's cell has 128 sites, and meshes that are about as dense. The perfect crystal's lowest form was also relaxed in r²SCAN in a cell of 432 sites. That changes its lowest energy by -0.13 eV in r²SCAN, and the segregation energies count from there. PBEsol and RPBE take r²SCAN's change. The perfect crystal's barriers are still the smaller cell's. A learned potential proposed the defect's forms and the hops between them, some of several atoms at once, within about 4.5 Å of the boundary. An optimiser of ours then relaxed on r²SCAN's forces the forms that might be lowest, and the forms and saddles of the lowest routes, aiming at 0.03 eV/Å, on 6 k-points and with a Gaussian smearing of 0.25 eV. Those runs had no spin. For some lesser hop it found only a path that stays under the route's top, and no saddle. Hops in which atoms pass from site to site in a ring round the cell were left out. Each relaxed hop was traced from end to end, in steps that move no atom by more than about 1 Å, so a short one may have no points but its ends and its top. No frequencies were calculated. Each energy is a single point on 31 k-points, with a search for lower electronic states, extrapolated from a smearing of 0.15 eV. There the program solves a few k-points and interpolates to the rest, and the search's trials take a coarser mesh. The other methods are such single points on r²SCAN's deciding structures, on 31 k-points, scaled to their own volume of TaN: PBEsol (510 eV, lengths × 0.9954) and RPBE (510 eV, lengths × 1.0098). Lengths, charges and moments are r²SCAN's. A route is a chain of hops that carries F on without end, at least partly along the named direction, and its migration barrier is its highest point over that defect's lowest form. A guest and its vacancy or extra atom travel together, within about half the cell's width, so routes on which they part are left out. Of the host's atoms only N was sent from site to site, so forms and routes with antisites weren't sought, though any that turned up count. They could raise or lower the barrier. Each migration barrier counts from the lowest state in its own cell, so where the boundary binds the mover it can have a higher one than the crystal and still carry more.", "known_errors": "In random cases without a gap, a second search, twice as hard and on another potential, changed the easiest direction's value by 0.03 eV on average (2% of the mean value), and by over 0.1 eV in 4 of 32, and the other direction's by 0.02 eV on average (1% of the mean value), and by over 0.1 eV in 3 of 32. In tests, mostly of metals' grain boundaries, a new search in a cell of about twice the area changed the easiest direction's value by 0.15 eV on average (8% of the mean value), and by over 0.1 eV in 7 of 12, and the other direction's by 0.13 eV on average (6% of the mean value), and by over 0.1 eV in 3 of 11. One ordered boundary or interface at 0 K isn't a real one, which is more disordered and has many routes. ", "lab_check": "Too few measurements could be compared to pass or fail our migration barriers in conducting compounds. The mean error of r²SCAN was 1.56 eV for 3 loosely measured activation energies of guests in films of TiN (205% of their size, with all of ours too high). Such measurements disagree widely, and a film may have open gaps between its grains.", "clean_boundary": {"method": "r²SCAN", "crystal": "WC type", "disorientation_deg": 78.97, "energy_J_m2": 2.446, "excess_volume_A": 0.28, "roomiest_hole_radius_A": 1.85, "roomiest_hole_radius_in_the_bulk_A": 1.84, "repeat_in_coincidence_cells": 1, "found_by": "A search of 649 trials on interatomic potentials, ranked by the learned PET-MAD, varied the grains' slide, the boundary's number of atoms and its repeat, at the crystal's composition. r²SCAN relaxed the lowest candidates, and this is the lowest of those that ended soundly, or the simplest that ties with it."}, "doubts": ["Some of these results are doubtful; see the notes after them."], "in_the_perfect_crystal": [{"defect": "F in place of N, with one N vacancy", "searched": {"PET-MAD": {"starts": 41, "forms": 13, "paths": 153}, "r²SCAN": {"forms": 9, "paths": 5}}, "forms": [{"form": "A", "F": {"neighbours_A": {"Ta": [2.22, 2.25, 2.26, 2.3, 2.35, 2.5]}, "next_atom_beyond_those_A": 2.81, "Voronoi_volume_A3": 11.6, "from_the_nearest_N_site_A": 0.12, "Bader_charge_e": -0.84}, "emptiest_N_site_before_it_was_emptied": {"neighbours_A": {"Ta": [2.23, 2.23, 2.23, 2.23, 2.23, 2.23]}, "next_atom_beyond_those_A": 2.88, "Voronoi_volume_A3": 10.8}, "nearest_atom_to_that_site_now_A": 2.07, "F_to_that_A": 4.19, "over_the_lowest_form_eV": {"r²SCAN": 0.0}}, {"form": "B", "F": {"neighbours_A": {"Ta": [2.29, 2.3, 2.3, 2.31, 2.31, 2.32], "N": [2.88, 2.9, 2.9, 2.9, 2.91, 2.91, 2.92, 2.92]}, "next_atom_beyond_those_A": 3.67, "Voronoi_volume_A3": 11.5, "from_the_nearest_N_site_A": 0.01, "Bader_charge_e": -0.83, "moment_muB": 0.0}, "emptiest_N_site_before_it_was_emptied": {"neighbours_A": {"Ta": [2.23, 2.23, 2.23, 2.23, 2.23, 2.23]}, "next_atom_beyond_those_A": 2.88, "Voronoi_volume_A3": 10.8}, "nearest_atom_to_that_site_now_A": 2.23, "F_to_that_A": 5.85, "over_the_lowest_form_eV": {"r²SCAN": 0.28}}, {"form": "C", "F": {"neighbours_A": {"Ta": [1.91, 1.92, 2.04], "N": [2.21, 2.21]}, "next_atom_beyond_those_A": 2.48, "Voronoi_volume_A3": 10.5, "from_the_nearest_N_site_A": 1.78, "Bader_charge_e": -0.8}, "emptiest_N_site_before_it_was_emptied": {"neighbours_A": {"Ta": [2.23, 2.23, 2.23, 2.23, 2.23, 2.23]}, "next_atom_beyond_those_A": 2.88, "Voronoi_volume_A3": 10.8}, "nearest_atom_to_that_site_now_A": 2.19, "F_to_that_A": 2.63, "over_the_lowest_form_eV": {"r²SCAN": 2.01}}], "main_hops": [{"hop": 1, "between_forms": ["C", "A"], "atoms_that_move_A": [["F", 2.68]], "F_at_the_top": {"neighbours_A": {"Ta": [1.98, 1.98]}, "next_atom_beyond_those_A": 2.24, "Voronoi_volume_A3": 11.0, "Bader_charge_e": -0.84}, "top_over_its_two_ends_eV": {"r²SCAN": [0.28, 2.29]}, "top_over_the_lowest_form_eV": {"r²SCAN": 2.29}}, {"hop": 2, "between_forms": ["A", "A"], "atoms_that_move_A": [["N", 2.97]], "N_at_the_top": {"neighbours_A": {"Ta": [1.97, 2.07, 2.14, 2.28, 2.31, 2.59], "N": [2.27]}, "next_atom_beyond_those_A": 3.02, "Voronoi_volume_A3": 10.8, "Bader_charge_e": -1.72}, "top_over_its_two_ends_eV": {"r²SCAN": [3.86, 3.86]}, "top_over_the_lowest_form_eV": {"r²SCAN": 3.86}}, {"hop": 3, "between_forms": ["B", "A"], "atoms_that_move_A": [["N", 2.94]], "N_at_the_top": {"neighbours_A": {"Ta": [2.02, 2.08, 2.18, 2.19, 2.25, 2.58], "N": [2.25]}, "next_atom_beyond_those_A": 3.08, "Voronoi_volume_A3": 10.8, "Bader_charge_e": -1.71}, "top_over_its_two_ends_eV": {"r²SCAN": [3.63, 3.91]}, "top_over_the_lowest_form_eV": {"r²SCAN": 3.91}}], "lowest_route_in_any_direction": {"hops_in_a_repeat": 7, "repeat_A": 2.94, "highest_hop": 3, "migration_barrier_eV": {"r²SCAN": 3.91, "PBEsol": 3.53, "RPBE": 3.42}}}], "at_the_boundary": [{"defect": "F in place of N, with one N vacancy", "searched": {"PET-MAD": {"starts": 104, "forms": 106, "paths": 1274}, "r²SCAN": {"forms": 24, "paths": 10, "further_tops_looked_at": 20}}, "forms": [{"form": "A", "F": {"height_A": 1.53, "neighbours_A": {"Ta": [2.16, 2.2, 2.29, 2.34]}, "next_atom_beyond_those_A": 2.78, "Voronoi_volume_A3": 12.9, "from_the_nearest_N_site_A": 0.15, "Bader_charge_e": -0.82}, "emptiest_N_site_before_it_was_emptied": {"height_A": 1.52, "neighbours_A": {"Ta": [2.14, 2.17, 2.21, 2.23, 2.24]}, "next_atom_beyond_those_A": 2.8, "Voronoi_volume_A3": 11.6}, "nearest_atom_to_that_site_now_A": 1.88, "F_to_that_A": 4.0, "over_the_lowest_form_eV": {"r²SCAN": 0.0}}, {"form": "B", "F": {"height_A": 1.53, "neighbours_A": {"Ta": [2.18, 2.23, 2.26, 2.27]}, "next_atom_beyond_those_A": 2.79, "Voronoi_volume_A3": 13.5, "from_the_nearest_N_site_A": 0.13, "Bader_charge_e": -0.84, "moment_muB": 0.0}, "emptiest_N_site_before_it_was_emptied": {"height_A": 0.0, "neighbours_A": {"Ta": [2.11, 2.11, 2.39, 2.39, 2.4, 2.4]}, "next_atom_beyond_those_A": 2.88, "Voronoi_volume_A3": 11.7}, "nearest_atom_to_that_site_now_A": 1.95, "F_to_that_A": 2.91, "over_the_lowest_form_eV": {"r²SCAN": 0.47}}, {"form": "C", "F": {"height_A": 0.41, "neighbours_A": {"Ta": [2.07, 2.19, 2.21, 2.37]}, "next_atom_beyond_those_A": 2.66, "Voronoi_volume_A3": 12.1, "from_the_nearest_N_site_A": 0.62, "Bader_charge_e": -0.83}, "emptiest_N_site_before_it_was_emptied": {"height_A": 0.0, "neighbours_A": {"Ta": [2.11, 2.11, 2.39, 2.39, 2.4, 2.4]}, "next_atom_beyond_those_A": 2.88, "Voronoi_volume_A3": 11.7}, "nearest_atom_to_that_site_now_A": 1.83, "F_to_that_A": 3.75, "over_the_lowest_form_eV": {"r²SCAN": 0.74}}, {"form": "D", "F": {"height_A": 0.4, "neighbours_A": {"Ta": [2.07, 2.17, 2.29, 2.5]}, "next_atom_beyond_those_A": 2.72, "Voronoi_volume_A3": 14.1, "from_the_nearest_N_site_A": 0.59, "Bader_charge_e": -0.83}, "emptiest_N_site_before_it_was_emptied": {"height_A": 1.52, "neighbours_A": {"Ta": [2.14, 2.17, 2.21, 2.23, 2.24]}, "next_atom_beyond_those_A": 2.8, "Voronoi_volume_A3": 11.6}, "nearest_atom_to_that_site_now_A": 2.1, "F_to_that_A": 2.77, "over_the_lowest_form_eV": {"r²SCAN": 0.98}}], "main_hops": [{"hop": 1, "between_forms": ["B", "D"], "atoms_that_move_A": [["F", 2.8]], "F_at_the_top": {"height_A": 0.32, "neighbours_A": {"Ta": [2.02, 2.21]}, "next_atom_beyond_those_A": 2.58, "Voronoi_volume_A3": 14.8, "Bader_charge_e": -0.83}, "top_over_its_two_ends_eV": {"r²SCAN": [1.44, 0.93]}, "top_over_the_lowest_form_eV": {"r²SCAN": 1.91}}, {"hop": 2, "between_forms": ["one that isn't listed", "A"], "atoms_that_move_A": [["N", 3.43]], "N_at_the_top": {"height_A": 0.55, "neighbours_A": {"Ta": [1.92, 1.93, 2.01]}, "next_atom_beyond_those_A": 2.67, "Voronoi_volume_A3": 12.3, "Bader_charge_e": -1.63}, "top_over_the_lowest_form_eV": {"r²SCAN": 3.4}}, {"hop": 3, "between_forms": ["C", "D"], "atoms_that_move_A": [["N", 3.23]], "N_at_the_top": {"height_A": 0.78, "neighbours_A": {"Ta": [1.88, 1.94, 1.95]}, "next_atom_beyond_those_A": 2.71, "Voronoi_volume_A3": 13.8, "Bader_charge_e": -1.58}, "top_over_its_two_ends_eV": {"r²SCAN": [2.84, 2.6]}, "top_over_the_lowest_form_eV": {"r²SCAN": 3.58}}], "lowest_route_along_[1-100]": {"hops_in_a_repeat": 12, "repeat_A": {"[1-100]": 2.54, "[11-2-6]": 3.24}, "highest_hop": 3, "migration_barrier_eV": {"r²SCAN": 3.58, "PBEsol": 3.28, "RPBE": 2.86}}, "lowest_route_along_[11-2-6]": {"hops_in_a_repeat": 12, "repeat_A": {"[1-100]": 2.54, "[11-2-6]": 3.24}, "highest_hop": 3, "migration_barrier_eV": {"r²SCAN": 3.58, "PBEsol": 3.28, "RPBE": 2.86}}}], "result": {"in the perfect crystal": {"migration_barrier_eV": {"r²SCAN": 3.91, "PBEsol": 3.53, "RPBE": 3.42}}, "along [1-100]": {"migration_barrier_eV": {"r²SCAN": 3.58, "PBEsol": 3.28, "RPBE": 2.86}}, "along [11-2-6]": {"migration_barrier_eV": {"r²SCAN": 3.58, "PBEsol": 3.28, "RPBE": 2.86}}, "segregation_energy_eV_negative_if_bound": {"r²SCAN": -3.92, "PBEsol": -3.91, "RPBE": -3.71}, "easiest_top_over_the_lowest_state_in_the_perfect_crystal_eV": {"r²SCAN": -0.34, "PBEsol": -0.62, "RPBE": -0.85}, "with_the_segregation_energy_counted": {"about": "That difference plus the segregation energy is the change in the activation energy of the flux that this defect carries, while it's dilute and in equilibrium with the perfect crystal. A strongly bound one soon fills its sites, and then gains less. Another defect may carry more.", "easiest_direction_less_the_perfect_crystal_eV": {"r²SCAN": -4.25, "PBEsol": -4.16, "RPBE": -4.28}, "agreement": "The methods agree on the sign. In r²SCAN, PBEsol and RPBE that flux has a lower activation energy along the boundary. They span 0.12 eV, or 3% of the largest."}, "log10_rates": {"about": "The common logarithm of (kT/h) exp(−E/kT), per second, with that migration barrier as E. The prefactor is assumed, and entropies and correlation are left out, so it may be off by a few powers of ten. It's for a defect that is already there.", "at_100_C": {"easiest direction": {"r²SCAN": -35.5, "PBEsol": -31.4, "RPBE": -25.7, "spread": 9.8}, "perfect crystal": {"r²SCAN": -39.9, "PBEsol": -34.8, "RPBE": -33.3, "spread": 6.6}}, "at_400_C": {"easiest direction": {"r²SCAN": -13.7, "PBEsol": -11.4, "RPBE": -8.3, "spread": 5.4}, "perfect crystal": {"r²SCAN": -16.1, "PBEsol": -13.3, "RPBE": -12.5, "spread": 3.6}}}}, "structures": {"of": "F in place of N, with one N vacancy, at the boundary, relaxed in r²SCAN", "cell_A": [[5.0862, 6.4738, 0.0], [-5.0862, 6.4738, 0.0], [0.0, 0.0, 29.3503]], "boundary_at_z_A": 14.68, "symbols": "Ta Ta Ta Ta Ta Ta Ta Ta N N N N N N N N N N N N Ta Ta Ta Ta Ta Ta Ta Ta Ta Ta Ta Ta Ta Ta Ta Ta Ta Ta Ta Ta Ta Ta Ta Ta Ta Ta Ta Ta Ta Ta Ta Ta Ta Ta Ta Ta Ta Ta Ta Ta Ta Ta Ta Ta Ta Ta Ta Ta Ta Ta Ta Ta Ta Ta Ta Ta Ta Ta Ta Ta Ta Ta Ta Ta Ta Ta Ta Ta Ta Ta Ta Ta Ta Ta Ta Ta Ta Ta Ta Ta N N N N N N N N N N N N N N N N N N N N N N N N N N N N N N N N N N N N N N N N N N N N N N N N N N N N N N N N N N N N N N N N N N N N N N N N N N F", "lowest_form_A": [[1.46, 3.14, 0.83], [-1.46, 3.14, 28.52], [-1.08, 6.38, 0.83], [-4.0, 6.38, 28.52], [4.0, 6.38, 0.83], [1.08, 6.38, 28.52], [1.46, 9.62, 0.83], [-1.46, 9.62, 28.52], [0.0, 4.42, 0.0], [-0.19, 1.8, 1.52], [0.19, 1.8, 27.83], [-2.54, 7.65, 0.0], [-2.73, 5.04, 1.52], [-2.36, 5.04, 27.83], [2.54, 7.65, 0.0], [2.36, 5.04, 1.52], [2.73, 5.04, 27.83], [-0.0, 10.89, 0.0], [-0.19, 8.28, 1.52], [0.19, 8.28, 27.83], [-1.03, 3.8, 2.08], [1.52, 4.49, 3.41], [-1.02, 5.16, 4.72], [-1.02, 2.59, 6.03], [1.52, 3.26, 7.34], [-1.02, 3.93, 8.66], [-1.02, 1.36, 9.95], [1.52, 2.04, 11.24], [-1.02, 2.61, 12.59], [1.62, 3.18, 13.81], [-1.46, 3.27, 15.54], [1.04, 2.62, 16.73], [-1.51, 1.95, 18.09], [1.03, 1.3, 19.39], [1.03, 3.87, 20.7], [-1.52, 3.21, 22.01], [1.03, 2.55, 23.32], [1.02, 5.12, 24.63], [-1.52, 4.47, 25.94], [1.03, 3.8, 27.27], [-3.57, 7.04, 2.08], [-1.02, 7.73, 3.41], [-3.57, 8.39, 4.72], [-3.57, 5.83, 6.03], [-1.02, 6.5, 7.34], [-3.57, 7.17, 8.64], [-3.56, 4.6, 9.96], [-1.05, 5.3, 11.27], [-3.56, 5.92, 12.63], [-1.37, 7.01, 14.09], [-4.01, 6.49, 15.5], [-1.51, 5.85, 16.76], [-4.06, 5.19, 18.09], [-1.51, 4.53, 19.4], [-1.52, 7.11, 20.7], [-4.06, 6.45, 22.01], [-1.52, 5.79, 23.32], [-1.52, 8.36, 24.63], [-4.06, 7.71, 25.94], [-1.51, 7.03, 27.27], [1.51, 7.04, 2.08], [4.06, 7.73, 3.41], [1.52, 8.39, 4.72], [1.52, 5.83, 6.03], [4.06, 6.5, 7.34], [1.52, 7.17, 8.64], [1.51, 4.61, 9.97], [4.06, 5.26, 11.25], [1.51, 5.95, 12.62], [4.0, 6.55, 13.85], [1.05, 6.51, 15.49], [3.58, 5.86, 16.75], [1.03, 5.19, 18.08], [3.57, 4.53, 19.39], [3.57, 7.11, 20.7], [1.03, 6.45, 22.01], [3.57, 5.79, 23.32], [3.57, 8.36, 24.63], [1.02, 7.71, 25.94], [3.58, 7.03, 27.27], [-1.03, 10.28, 2.08], [1.52, 10.96, 3.41], [-1.02, 11.63, 4.72], [-1.02, 9.06, 6.03], [1.52, 9.73, 7.34], [-1.02, 10.41, 8.64], [-1.03, 7.85, 9.97], [1.52, 8.49, 11.26], [-0.99, 9.23, 12.54], [1.5, 9.82, 13.86], [-1.44, 9.75, 15.5], [1.04, 9.1, 16.77], [-1.51, 8.42, 18.08], [1.03, 7.77, 19.4], [1.03, 10.34, 20.7], [-1.52, 9.68, 22.01], [1.03, 9.02, 23.32], [1.02, 11.6, 24.63], [-1.52, 10.94, 25.94], [1.03, 10.27, 27.27], [-0.19, 5.76, 2.75], [-0.18, 3.2, 4.07], [-0.18, 0.63, 5.38], [-0.18, 4.55, 6.69], [-0.18, 1.98, 8.0], [-0.19, 5.89, 9.32], [-0.19, 3.32, 10.63], [-0.16, 0.72, 11.92], [0.03, 2.06, 14.66], [0.16, 4.63, 16.19], [0.2, 0.67, 17.42], [0.19, 3.24, 18.74], [0.18, 5.82, 20.05], [0.18, 1.92, 21.35], [0.18, 4.5, 22.67], [0.18, 0.6, 23.97], [0.18, 3.17, 25.28], [0.19, 5.75, 26.6], [-2.73, 9.0, 2.75], [-2.72, 6.44, 4.07], [-2.72, 3.87, 5.38], [-2.72, 7.78, 6.69], [-2.72, 5.22, 8.0], [-2.72, 9.14, 9.3], [-2.73, 6.56, 10.63], [-2.7, 3.98, 11.94], [-2.5, 5.24, 14.72], [-2.31, 7.8, 16.1], [-2.36, 3.9, 17.44], [-2.36, 6.48, 18.74], [-2.36, 9.06, 20.04], [-2.36, 5.16, 21.36], [-2.36, 7.74, 22.66], [-2.37, 3.83, 23.98], [-2.36, 6.41, 25.28], [-2.36, 8.99, 26.6], [2.36, 9.0, 2.75], [2.36, 6.44, 4.07], [2.37, 3.87, 5.38], [2.37, 7.78, 6.68], [2.36, 5.22, 8.0], [2.37, 9.12, 9.3], [2.36, 6.56, 10.6], [2.35, 4.03, 11.92], [2.36, 7.9, 13.14], [2.52, 5.24, 14.64], [2.73, 7.85, 16.19], [2.73, 3.9, 17.41], [2.73, 6.48, 18.74], [2.72, 9.06, 20.05], [2.72, 5.16, 21.36], [2.72, 7.74, 22.67], [2.72, 3.83, 23.97], [2.72, 6.41, 25.28], [2.73, 8.99, 26.6], [-0.19, 12.24, 2.75], [-0.18, 9.67, 4.07], [-0.18, 7.11, 5.38], [-0.18, 11.02, 6.68], [-0.18, 8.45, 7.99], [-0.17, 12.36, 9.3], [-0.16, 9.8, 10.57], [-0.22, 7.24, 11.98], [-0.18, 11.17, 13.15], [0.11, 8.53, 14.78], [0.2, 11.09, 16.21], [0.18, 7.15, 17.43], [0.18, 9.72, 18.74], [0.18, 12.3, 20.05], [0.18, 8.39, 21.36], [0.18, 10.97, 22.67], [0.18, 7.07, 23.98], [0.18, 9.65, 25.28], [0.19, 12.22, 26.6], [-0.19, 4.52, 13.14]], "top_of_the_easiest_route_A": [[1.46, 3.14, 0.83], [-1.46, 3.14, 28.52], [-1.08, 6.38, 0.83], [-4.0, 6.38, 28.52], [4.0, 6.38, 0.83], [1.08, 6.38, 28.52], [1.46, 9.62, 0.83], [-1.46, 9.62, 28.52], [0.0, 4.42, 0.0], [-0.19, 1.8, 1.52], [0.19, 1.8, 27.83], [-2.54, 7.65, 0.0], [-2.73, 5.04, 1.52], [-2.36, 5.04, 27.83], [2.54, 7.65, 0.0], [2.36, 5.04, 1.52], [2.73, 5.04, 27.83], [0.0, 10.89, 0.0], [-0.19, 8.28, 1.52], [0.19, 8.28, 27.83], [-1.05, 3.82, 2.07], [1.48, 4.52, 3.4], [-1.09, 5.2, 4.7], [-1.12, 2.65, 6.0], [1.39, 3.33, 7.31], [-1.17, 4.02, 8.61], [-1.19, 1.48, 9.92], [1.31, 2.19, 11.26], [-1.25, 2.86, 12.57], [1.35, 3.91, 14.03], [-1.3, 3.12, 15.49], [1.29, 2.51, 16.86], [-1.31, 1.84, 18.12], [1.2, 1.19, 19.44], [1.18, 3.78, 20.74], [-1.39, 3.14, 22.05], [1.12, 2.49, 23.35], [1.1, 5.08, 24.65], [-1.47, 4.44, 25.95], [1.05, 3.78, 27.28], [-3.59, 7.05, 2.07], [-1.07, 7.75, 3.4], [-3.64, 8.43, 4.7], [-3.66, 5.88, 6.0], [-1.15, 6.57, 7.31], [-3.72, 7.26, 8.62], [-3.74, 4.69, 9.89], [-1.22, 5.39, 11.23], [-3.91, 6.0, 12.48], [-0.94, 7.12, 14.02], [-3.76, 6.23, 15.56], [-1.29, 5.72, 16.83], [-3.85, 5.07, 18.15], [-1.34, 4.42, 19.44], [-1.36, 7.02, 20.75], [-3.94, 6.37, 22.05], [-1.42, 5.73, 23.35], [-1.45, 8.32, 24.65], [-4.02, 7.68, 25.95], [-1.49, 7.02, 27.28], [1.5, 7.05, 2.07], [4.02, 7.75, 3.4], [1.45, 8.43, 4.7], [1.42, 5.88, 6.0], [3.94, 6.57, 7.3], [1.37, 7.26, 8.61], [1.34, 4.71, 9.91], [3.82, 5.38, 11.19], [1.26, 6.11, 12.47], [3.74, 6.61, 13.89], [1.3, 6.37, 15.56], [3.8, 5.73, 16.81], [1.22, 5.08, 18.14], [3.75, 4.43, 19.44], [3.72, 7.02, 20.74], [1.15, 6.37, 22.05], [3.67, 5.73, 23.35], [3.64, 8.32, 24.65], [1.07, 7.68, 25.95], [3.6, 7.02, 27.28], [-1.05, 10.29, 2.07], [1.48, 10.99, 3.4], [-1.09, 11.67, 4.7], [-1.12, 9.12, 6.0], [1.4, 9.8, 7.3], [-1.18, 10.49, 8.6], [-1.22, 7.95, 9.93], [1.32, 8.64, 11.22], [-1.32, 9.36, 12.49], [1.24, 9.82, 13.93], [-1.3, 9.6, 15.52], [1.27, 8.97, 16.83], [-1.32, 8.31, 18.14], [1.21, 7.66, 19.44], [1.18, 10.26, 20.74], [-1.39, 9.61, 22.05], [1.12, 8.96, 23.35], [1.1, 11.56, 24.65], [-1.47, 10.92, 25.95], [1.05, 10.25, 27.28], [-0.22, 5.78, 2.74], [-0.24, 3.23, 4.05], [-0.26, 0.68, 5.35], [-0.29, 4.61, 6.66], [-0.31, 2.06, 7.96], [-0.35, 5.99, 9.27], [-0.36, 3.45, 10.57], [-0.39, 0.91, 11.93], [-0.38, 4.85, 13.05], [0.39, 4.43, 16.11], [0.41, 0.55, 17.47], [0.37, 3.14, 18.79], [0.34, 5.72, 20.09], [0.32, 1.84, 21.39], [0.29, 4.43, 22.7], [0.26, 0.55, 24.0], [0.24, 3.14, 25.3], [0.22, 5.73, 26.61], [-2.76, 9.02, 2.74], [-2.78, 6.47, 4.05], [-2.8, 3.92, 5.35], [-2.83, 7.85, 6.66], [-2.86, 5.3, 7.96], [-2.89, 9.22, 9.27], [-2.94, 6.67, 10.6], [-2.94, 4.12, 11.9], [-2.8, 6.52, 13.9], [-2.12, 7.71, 16.24], [-2.14, 3.79, 17.48], [-2.17, 6.36, 18.8], [-2.2, 8.96, 20.1], [-2.23, 5.08, 21.39], [-2.25, 7.67, 22.7], [-2.28, 3.78, 24.0], [-2.3, 6.38, 25.3], [-2.33, 8.96, 26.61], [2.33, 9.02, 2.74], [2.3, 6.47, 4.05], [2.28, 3.92, 5.35], [2.26, 7.85, 6.66], [2.23, 5.3, 7.95], [2.21, 9.22, 9.26], [2.19, 6.7, 10.53], [2.11, 4.17, 11.88], [2.19, 8.07, 13.05], [2.88, 5.08, 15.07], [3.0, 7.68, 16.12], [2.93, 3.78, 17.5], [2.92, 6.38, 18.78], [2.89, 8.96, 20.09], [2.86, 5.08, 21.39], [2.83, 7.67, 22.7], [2.81, 3.78, 24.0], [2.78, 6.38, 25.3], [2.76, 8.96, 26.61], [-0.22, 12.26, 2.74], [-0.24, 9.71, 4.05], [-0.26, 7.16, 5.35], [-0.29, 11.08, 6.65], [-0.32, 8.53, 7.96], [-0.34, 12.46, 9.26], [-0.36, 9.91, 10.53], [-0.42, 7.4, 11.89], [-0.4, 11.25, 13.05], [0.39, 8.31, 15.1], [0.41, 10.89, 16.16], [0.4, 7.03, 17.5], [0.37, 9.61, 18.79], [0.34, 12.2, 20.09], [0.32, 8.32, 21.39], [0.29, 10.91, 22.7], [0.26, 7.02, 24.0], [0.24, 9.61, 25.3], [0.22, 12.2, 26.61], [0.52, 1.77, 15.07]]}, "notes_on_the_results": {"doubts": ["For F in place of N, with one N vacancy, at the boundary: at its highest point in either direction the two sides have sheared by 0.5 Å, which one defect couldn't do to a wide boundary, so that barrier may depend on the cell's width."]}, "run_times": ["search for forms and paths on the learned potential PET-MAD (175 atoms): 8,564 s on 16 vCPUs (AMD EPYC).", "r²SCAN relaxations of forms, paths and saddles in the DFT code, 16 runs (175 atoms): 58 to 406 s each on one H100.", "force constants on the learned potential PET-MAD, from which DFT's optimiser starts, 14 runs (175 atoms): 35 to 186 s each on 8 vCPUs (AMD EPYC, Intel Xeon).", "search for forms and paths on the learned potential PET-MAD, 15 runs (127 to 175 atoms): 2 to 2,514 s each on 8 vCPUs (AMD EPYC, Intel Xeon).", "r²SCAN single point, with a search for lower electronic states, in the DFT code, 18 runs (127 to 432 atoms): 45 to 371 s each on one H100.", "PBEsol stresses of the perfect crystal, for its lattice, in the DFT code (2 atoms): 7 s on 16 vCPUs (AMD EPYC).", "PBEsol single point, with a search for lower electronic states, in the DFT code, 5 runs (127 to 175 atoms): 28 to 38 s each on one H100.", "RPBE stresses of the perfect crystal, for its lattice, in the DFT code (2 atoms): 10 s on 16 vCPUs (AMD EPYC).", "RPBE single point, with a search for lower electronic states, in the DFT code, 5 runs (127 to 175 atoms): 30 to 39 s each on one H100.", "PBEsol single point, with a search for lower electronic states, in the DFT code, 2 runs (128 to 176 atoms): 1,256 to 1,589 s each on 16 vCPUs (Intel Xeon).", "RPBE single point, with a search for lower electronic states, in the DFT code, 2 runs (128 to 176 atoms): 928 to 1,427 s each on 16 vCPUs (AMD EPYC, Intel Xeon).", "r²SCAN relaxations of forms, paths and saddles in the DFT code, 14 runs (127 atoms): 437 to 3,682 s each on 8 vCPUs (AMD EPYC 9755).", "r²SCAN relaxation (127 atoms): 514 s on 8 vCPUs (AMD EPYC 9755).", "r²SCAN relaxation (431 atoms): 48 s on one H100."]}